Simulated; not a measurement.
{"formula": "Li3Nb7O19", "space_group": "P6_3/m", "property": "Bader charges", "method": {"name": "r²SCAN, with Bader's analysis of the density", "program": "our DFT code", "known_error": "In our tests on over 100 crystals, our DFT code's and VASP's mean charges of an element differed by 0.01 e in the median, and by about 0.3 e at most, in perchlorates, where our DFT code's match a calculation with all the electrons."}, "notes": ["Sites are numbered by element in the order of the structure's list, and are given only where an element's atoms differ by 0.05 e or more.", "A Bader charge is not an oxidation state: in a salt it's usually smaller, and in an alloy it also counts how the atoms share the space.", "Our own script averages the atoms' charges, and gives any maximum of the density on a bond between two like atoms of a non-metal or metalloid to those atoms.", "The remaining notes are on the crystal's structure and ground state.", "The gap in r²SCAN is typically 20 to 30% too narrow, by our tests."], "values": {"mean_charges_e": {"Li": 0.91, "Nb": 2.93, "O": -1.22}, "charges_of_unlike_sites_e": {"O1": -1.2, "O2": -1.2, "O3": -1.12, "O4": -1.32, "O5": -1.19}, "mean_basin_volumes_Å3": {"Li": 4.0, "Nb": 8.8, "O": 13.8}}, "structure": {"cell": {"a": 6.251, "c": 19.899}, "sites": [["Li", "6g", 0.5, 0, 0], ["Nb", "2b", 0, 0, 0], ["Nb", "12i", 0.0284, 0.3344, 0.155], ["O", "4e", 0, 0, 0.1642], ["O", "4f", "1/3", "2/3", 0.1402], ["O", "6h", 0.0753, 0.3642, 0.25], ["O", "12i", 0.0581, 0.291, 0.0547], ["O", "12i", 0.0897, 0.4235, 0.6495]], "relaxed_in": "r²SCAN", "starting_structure": "a calculated one from the Materials Project"}, "ground_state": {"method": "r²SCAN", "program": "our DFT code", "energy_above_hull_meV_per_atom": 85, "magnetic_order": "none"}, "run_times": {"this_property": ["Our DFT code, r²SCAN single point with Bader charges (58 atoms, 72 k-points): 35 s on 16 vCPUs (AMD EPYC)."]}}